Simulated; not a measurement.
{"what": "Modifying a surface, as before an etch: added F, on bare Si(111), with adatoms and rest atoms (2×2)", "coverage": "2 F atoms in the cell, which is 1.3 per nm², or 1/6 for each (1×1) cell of the unreconstructed face", "series": "The coverage changes, through 2, 4, 6, 8, 12, 16, 18, 24 and 30 in the cell.", "method": "Plane-wave PAW DFT in our DFT code, with a smooth cutoff centred on 570 eV, a Γ-centred 3×3 mesh, a dipole correction, and Gaussian smearing of 0.02 eV, extrapolated to zero. Slabs and gases were relaxed in r²SCAN+rVV10. RPBE, rev-vdW-DF2 and HSE06 are single points on the r²SCAN+rVV10 structures and lattice, and of those only rev-vdW-DF2 has dispersion. The cell keeps the untreated lattice, so a modified layer can be strained. Energies have no zero-point, thermal or spin–orbit terms, and none is a barrier. Each slab's energy had a search for lower electronic states, spin-polarised ones included (a lighter one in HSE06). Each gas is the lowest of a few shapes, in each functional's own lowest spin, which needn't be the measured ground state.", "starting_surface": "H₁₂Si₇₅, over 153.5 Å². The slab was cut from the bulk crystal, with 3 bilayers, adatoms on T4 sites and an H-capped back. The lowest bilayer and its H are held. The (2×2) pattern is a model of the real face's larger 7×7 reconstruction.", "search": "Basin hopping with short anneals, on the learned potentials PET-MAD-XS and PET-MAD-S (1.6), which have no spin, tried 4,022 structures, with the added atoms on the surface, in its bonds and beneath it. The lowest structures at a neighbouring coverage (after a further search) and with other added elements were also tried here, first on a learned potential. The structure shown was missed by this coverage's own search, and found by a further search from a neighbouring coverage's lowest. The surface's own atoms could move, but none was added or lost. A structure didn't count if a molecule had come off, if two like added atoms had bonded, if one lay among the held atoms, or if it stood over 6 Å above the starting top. DFT calculated 10 of them and relaxed 7, with PET-MAD-S choosing the optimiser's steps. The lowest in this cell needn't be the real surface's form, nor one that it can reach.", "known_errors": "This kind's check against measurements passed for structures, and missed for energies and levels. In r²SCAN+rVV10, 25 bond lengths of adatoms on metals, Si and Ge were off by a mean 1.3% (0.03 Å), and the commonest site was right in all 30 layers, though for I on Ni(100) the lowest structure was a rebuilt one, and not the measured overlayer. It overbound H, O, Cl and I on metals by a mean 12% of the bond to the free atom (0.41 eV in 14 cases, against a mark of 8%), and by 28% in the four with a halogen. On those 14, rev-vdW-DF2 erred by 12% and RPBE by 5%. They take the lowest calculated coverage, which can be below the measured one. In r²SCAN+rVV10, eight changes of a work function, ionisation energy or electron affinity were off by a mean 38% (0.51 eV, against a mark of 25%), and 11 of 12 measured signs were right. The largest error was 87% (2.6 eV), for O on diamond, where the search found a rebuilt layer that the real surface needn't have. No binding energy was checked on a semiconductor. Against nine measured enthalpies of reactions among main-group gases, the bare electronic energies were off by a mean 2% (0.16 eV) in r²SCAN+rVV10, 8% in RPBE, 5% in rev-vdW-DF2 and 2% in HSE06. Against four of tungsten's fluorides, which also lack spin–orbit coupling, r²SCAN+rVV10 overbound by a mean 7% (0.9 eV). Removal energies haven't been checked against measurements, and aren't etch rates. They can jump by several eV between coverages, with how well the hole heals. Of about 1,600 whose remaining atoms another calculation also reached, a fifth were over 10% lower with the rest in its lowest known form. RPBE's removal energies can be far below the others'. In one test each on Si, TiN and HfO₂, relaxing the slabs in RPBE at its own volume raised them by 1, 5 and 19% (up to 0.65 eV), which closed under a fifth of that difference. A second search, twice as hard and from another seed, ended over 0.05 eV a cell above or below the first in 3 of 78 plain overlayers, and in 33 of 76 rebuilt layers. Those 33 differed by a median 3% of the mean reaction energy (0.04 eV), and four by over 10%. On the same structures and one k-point, VASP differed from our DFT code by a mean 0.7% in both 173 reaction energies (0.01 eV) and 100 removal energies (0.03 eV). Lower structures can still have been missed. A rebuilt layer's shift of levels depends on the structure that its search ended in, which all the methods share. In 76 such layers a second search moved it by a mean 22% (0.24 eV) in r²SCAN+rVV10, and by up to 2 eV, with a change of sign. It moved 78 plain overlayers' shifts by a mean 4%, and seven of those by 0.05 to 0.5 eV.", "lowest_structure_in_r²SCAN+rVV10": "Back bonds broken in the cell: 6. Added atoms that lie beneath a neighbour: 0. Atoms other than H, N, O, S and halogens that lie over 1.2 Å from the starting places that they best match: 2 Si (up to 3.9 Å). New bonds among the surface's own atoms: 6 Si–Si.", "reaction_energies_eV (negative is downhill)": [{"reaction": "1/2 F₂(g) → F(surface)", "mean_from_the_starting_surface": {"r²SCAN+rVV10": -4.93, "RPBE": -4.43, "rev-vdW-DF2": -4.6, "HSE06": -4.88}, "methods_on_its_sign": "they agree"}, {"reaction": "F(g) → F(surface)", "mean_from_the_starting_surface": {"r²SCAN+rVV10": -5.79, "RPBE": -5.41, "rev-vdW-DF2": -5.78, "HSE06": -5.65}, "methods_on_its_sign": "they agree"}, {"reaction": "HF(g) → F(surface) + 1/2 H₂(g)", "mean_from_the_starting_surface": {"r²SCAN+rVV10": -2.11, "RPBE": -1.73, "rev-vdW-DF2": -1.89, "HSE06": -1.97}, "methods_on_its_sign": "they agree"}], "taking_off_an_atom": {"about": "The energy to take one atom of the surface into the gas, alone or with ligands from within 5 Å. PET-MAD-S ranked up to 12 unlike atoms that have enough within that reach, mostly with only their own and the nearest others, and DFT relaxed what the easiest of those left behind. That had no further search, so each value is an upper bound on its reaction's energy in this cell. A lone atom was taken from a modified site. Bonds and moves are net changes, since a like atom can drop into the hole. Only these products were tried.", "from_this_surface": [{"leaves_as": "SiF(g)", "its_unpaired_electrons_in_r²SCAN+rVV10": 1, "energy_eV": {"r²SCAN+rVV10": 4.76, "RPBE": 4.45, "rev-vdW-DF2": 4.87, "HSE06": 4.57}, "methods_on_the_sign": "they agree", "bonds_cut": {"Si–Si": 4, "Si–F": 1}, "its_ligands": "It had none of its 1 ligand, and took 1 from other atoms.", "atoms_tried": 9, "largest_move_of_the_rest_Å": 0.48}, {"leaves_as": "SiF₂(g)", "its_unpaired_electrons_in_r²SCAN+rVV10": 0, "energy_eV": {"r²SCAN+rVV10": 3.93, "RPBE": 3.6, "rev-vdW-DF2": 4.03, "HSE06": 3.75}, "methods_on_the_sign": "they agree", "bonds_cut": {"Si–Si": 4, "Si–F": 2}, "its_ligands": "It had none of its 2 ligands, and took 2 from other atoms.", "atoms_tried": 4, "largest_move_of_the_rest_Å": 0.49}], "from_the_starting_surface": [{"leaves_as": "Si(g)", "its_unpaired_electrons_in_r²SCAN+rVV10": 2, "energy_eV": {"r²SCAN+rVV10": 5.23, "RPBE": 4.85, "rev-vdW-DF2": 5.2, "HSE06": 5.11}, "methods_on_the_sign": "they agree", "bonds_cut": {"Si–Si": 4}, "atoms_tried": 5, "largest_move_of_the_rest_Å": 0.53}]}, "the_modified_layer": {"about": "All in r²SCAN+rVV10, as means over each group. For the surface's own atoms, two numbers are the values before and after the modification. Bonds are judged by distance. A back bond joins two of the starting surface's atoms, other than H and terminal groups, and counts as broken once it's 25% longer or another atom has gone into it. ICOHP (more negative for a stronger covalent bond, and not a bond energy) and the bond order ICOBI come from our DFT code's own, still provisional projection, and compare only between bonds of the same elements. Bader's charges are left out where their basins are in doubt. Löwdin's depend on the projection, and show only trends.", "added_atoms": [{"atoms": "2 F, bonded to 1 Si", "height_over_those_Å": 1.61, "Bader_charge_e": -0.88, "Löwdin_charge_e": -0.47, "F–Si": {"length_Å": 1.615, "ICOHP_eV": -7.9, "ICOBI": 0.65}}], "lowest_and_highest_added_atom_over_the_starting_top_Å": [0.47, 0.47], "mean_distance_to_the_nearest_like_added_atom_Å": {"F": 3.76}, "the_surface's_atoms": [{"atoms": "2 Si, bonded to 1 F of the added atoms", "rise_Å": -0.15, "Bader_charge_e": [0.11, 0.84], "change_of_Löwdin_charge_e": 0.77, "back_bonds_an_atom": {"before": 3.5, "kept": 3.0, "broken": 0.5}, "kept_back_bonds": {"to": "Si", "length_Å": [2.376, 2.374], "ICOHP_eV": [-5.26, -5.53], "ICOBI": [0.919, 0.892]}}], "broken_back_bonds_in_the_cell": 6, "the_cell's_net_and_summed_absolute_moments_μB": {"after": [0.0, 1.5]}}, "levels_eV": {"about": "The edges are the highest filled and lowest empty levels on the mesh, from the vacuum over the top face. The whole slab's are often states of its untreated back, so the upper half's take only levels with a third or more of their weight above about the starting slab's middle, and can jump by 1 eV or more as a level crosses that share. They are a thin slab's, which may be surface states, and aren't the bulk's ionisation energy or electron affinity.", "edges": {"r²SCAN+rVV10": {"before": {"whole_slab": [-5.07, -4.35], "upper_half": [-5.07, -4.35]}, "after": {"whole_slab": [-4.9, -4.61], "upper_half": [-4.9, -4.61]}}, "HSE06": {"before": {"whole_slab": [-5.21, -4.15], "upper_half": [-5.21, -4.15]}, "after": {"whole_slab": [-5.03, -4.48], "upper_half": [-5.03, -4.48]}}}, "rise_of_the_vacuum_level_over_the_held_atoms'_potential": {"r²SCAN+rVV10": 0.18, "RPBE": 0.2, "rev-vdW-DF2": 0.19, "HSE06": 0.23}}, "other_structures": {"others_that_r²SCAN+rVV10_relaxed_to_within_0.01_to_0.2_eV_a_cell": 0, "some_with_other_sites_or_bonds (which needn't be the next lowest)": [{"r²SCAN+rVV10_energy_above_this_one_eV_a_cell": 0.25, "added_atoms": "2 F bonded to 1 Si. Broken bonds of the surface's own: 0."}, {"r²SCAN+rVV10_energy_above_this_one_eV_a_cell": 0.5, "added_atoms": "2 F bonded to 1 Si. Broken bonds of the surface's own: 2. New ones: 1."}, {"r²SCAN+rVV10_energy_above_this_one_eV_a_cell": 0.6, "added_atoms": "2 F bonded to 1 Si. Broken bonds of the surface's own: 3. New ones: 3."}]}, "structure": {"about": "Relaxed in r²SCAN+rVV10, in Cartesian Å, and without its 60 deepest atoms.", "cell": [[13.315, 0.0, 0.0], [-6.657, 11.531, 0.0], [0.0, 0.0, 29.0]], "added": ["F 8.88 0.04 12.20", "F 8.88 3.80 12.20"], "others": ["Si -2.20 7.73 11.97", "Si 4.46 7.65 11.97", "Si 1.12 1.92 11.77", "Si 5.57 1.92 11.00", "Si 8.85 0.03 10.59", "Si 8.85 3.82 10.59", "Si 5.48 9.40 10.54", "Si -1.18 5.97 10.54", "Si -4.22 7.71 10.54", "Si 2.44 7.66 10.54", "Si 5.46 5.89 10.53", "Si -1.20 9.49 10.53", "Si -0.96 1.92 10.48", "Si 2.15 3.71 10.46", "Si 2.15 0.13 10.46", "Si 4.47 0.09 9.94", "Si 4.47 3.76 9.94", "Si 7.77 9.59 9.94", "Si 1.11 5.78 9.94", "Si 1.13 9.55 9.91", "Si 7.78 5.83 9.91", "Si -2.19 3.91 9.89", "Si 4.47 11.47 9.89", "Si 7.65 1.92 9.84", "Si 4.46 7.65 9.36", "Si -2.20 7.72 9.36", "Si 1.10 1.92 9.34"]}, "run_times": ["r²SCAN+rVV10 relaxation of the starting surface in our DFT code, with other functionals' single points (87 atoms): 509 s on 16 vCPUs (AMD EPYC).", "r²SCAN+rVV10 relaxations of a gas in our DFT code, with other functionals' single points, 7 runs (1 to 3 atoms): 29 to 1,851 s each on 8 vCPUs (AMD EPYC).", "r²SCAN+rVV10 relaxations with the treatment undone, in our DFT code (87 atoms): 592 s on 16 vCPUs (AMD EPYC 9755).", "r²SCAN+rVV10 relaxations of the surfaces that products leave behind, in our DFT code, with other functionals' single points, 3 runs (86 to 87 atoms): 1,273 to 14,719 s each on 16 vCPUs (AMD EPYC, AMD EPYC 9755, Intel Xeon).", "HSE06 single points in our DFT code, from r²SCAN+rVV10's states, 3 runs (87 atoms): 49 to 96 s each on one H100.", "basin hopping on the learned potentials PET-MAD-XS and PET-MAD-S (1.6), 3 runs (89 atoms): 771 to 932 s each on 16 vCPUs (AMD EPYC, Intel Xeon).", "r²SCAN+rVV10 relaxations of a coverage's candidates in our DFT code, with other functionals' single points, 2 runs (89 atoms): 4,076 to 5,561 s each on 16 vCPUs (AMD EPYC, Intel Xeon 6975P-C).", "relaxations with a learned potential, and not DFT, 5 runs (89 atoms): 1 s each on one shared H100."]}